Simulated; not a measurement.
{"formula": "MgRuPtAl", "space_group": "F-43m", "property": "orbital make-up of the electronic states", "method": {"name": "r²SCAN, with Löwdin's projections of the states", "program": "our DFT code", "known_error": "In our tests on 61 crystals, our DFT code and VASP agreed within 0.05 eV on a centre and 1 point on a share nine times in ten, but another choice of orbitals often changes a share by 10 to 60% of itself, and typically moves a centre by 0.1 eV, or by 0.3 for an early metal's d and 0.7 for a metal's p."}, "notes": ["Our DFT code projects the states on free atoms' orbitals, made orthogonal by Löwdin's method, and our own script averages over energy, so counts and shares are approximate.", "A shell's centre is the mean energy of the middle 80% of its filled states, over all its element's atoms, and its marks are the means around their 10% and 90% points. Its count includes its share of the bonds, so a formally empty shell has one too.", "Energies are from the Fermi level, and states are counted down to −12 eV, or −17 for Al 3p. A shell may have gaps between its marks, so its centre is a mean and needn't be a level. Weight in a distant band can pull a mark far out, and the centre too.", "Densities of states are of both spins, and are converged to about 5%, except beside narrow peaks and in dips. Those at the Fermi level are averaged over about 0.1 eV, so beside a steep edge they take in its tail.", "The rest of the states lies in shells that aren't named, such as most elements' outer s, or in no orbital, as between the atoms. Most metals' empty p shells aren't projected on, so their neighbours' counts and shares take in part of that weight.", "These states are calculated without spin–orbit coupling, which would split Pt 5d."], "structure": {"cell": {"a": 6.088}, "sites": [["Mg", "4a", 0, 0, 0], ["Ru", "4c", 0.25, 0.25, 0.25], ["Pt", "4d", 0.75, 0.75, 0.75], ["Al", "4b", 0.5, 0.5, 0.5]], "relaxed_in": "r²SCAN", "starting_structure": "a calculated one from the Alexandria database"}, "values": {"filled_shells": {"Ru 4d": {"electrons_per_atom": 7.8, "centre_eV": -1.74, "lower_mark_eV": -4.6, "upper_mark_eV": -0.6}, "Pt 5d": {"electrons_per_atom": 9.1, "centre_eV": -3.78, "lower_mark_eV": -5.2, "upper_mark_eV": -1.6}, "Al 3p": {"electrons_per_atom": 2.4, "centre_eV": -3.68, "lower_mark_eV": -6.4, "upper_mark_eV": -1.0}}, "states_at_the_fermi_level_per_eV_per_atom": 0.29, "mean_states_per_eV_per_atom_in_ranges_from_the_fermi_level": {"−1.5 to 0 eV": 0.96, "−0.3 to 0 eV": 0.35, "0 to 0.3 eV": 0.26, "0 to 1.5 eV": 0.2}, "shares_at_the_fermi_level_percent": {"Ru 4d": 56, "Al 3p": 16, "Pt 5d": 11, "the rest": 18}, "states_at_the_fermi_level_per_eV_per_atom_of_its_element": {"Ru 4d": 0.65, "Pt 5d": 0.12, "Al 3p": 0.18}}, "ground_state": {"method": "r²SCAN", "program": "our DFT code", "energy_above_hull_meV_per_atom": 75, "magnetic_order": "none"}, "notes_on_the_results": {"notes": ["Within 1.5 eV of the Fermi level the density of states, per eV and atom and averaged over about 0.1 eV, is highest (2.42) at −1.10 eV. It stays above half of that from −1.28 to −0.88 eV. Within 1.5 eV of the Fermi level it is lowest (0.12) at +0.80 eV."]}, "run_times": {"this_property": ["Our DFT code, r²SCAN single point with density of states (4 atoms, 10×10×10 k-mesh, 19×19×19 k-mesh for the density of states): 15 s on 4 vCPUs (AMD EPYC)."]}}